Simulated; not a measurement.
{"formula": "CeRuB2", "space_group": "Pnma", "property": "plasma frequency and Fermi velocity", "method": {"name": "r²SCAN", "program": "The DFT code and BoltzTraP2 26.3.1", "known_error": "In our tests on 28 metals, its plasma frequencies missed the measured ones by 13% in the median and were mostly too high, most of all in the magnets Fe and FeSn, at 1.7 and 2.6 times the measured."}, "notes": ["BoltzTraP2 interpolated the bands from 3036 irreducible k-points. The sums over the Fermi surface are at 300 K, without spin–orbit coupling. The plasma frequency is Drude's, unscreened. All electrons are taken to have one mean free path λ, which isn't calculated. Correlations that make electrons heavier are left out.", "Where Ce's 4f states lie at the Fermi level, their correlation can make the real velocity and plasma frequency far lower.", "The remaining notes are on the crystal's structure and ground state.", "r²SCAN leaves the 4f electron of trivalent Ce at the Fermi level, which can make an insulator a metal. A partly filled 4f shell has several states in r²SCAN, and a calculation can end in one that is up to 0.1 eV per atom above the lowest."], "caution": "Some of these results are doubtful; see the notes after them.", "values": {"plasma_frequency_eV": 0.99, "rms_fermi_velocity_1e5_m_per_s": 1.6, "resistivity_times_mean_free_path_1e-16_ohm_m2": 89.0, "lowest_plasma_frequency_eV": 0.73, "highest_plasma_frequency_eV": 1.36, "resistivity_times_mean_free_path_along_best_axis_1e-16_ohm_m2": 51.3, "resistivity_times_mean_free_path_along_worst_axis_1e-16_ohm_m2": 143}, "structure": {"cell": {"a": 5.903, "b": 5.377, "c": 6.452}, "sites": [["Ce", "4c", 0.002, 0.25, 0.1548], ["Ru", "4c", 0.3077, 0.25, 0.8169], ["B", "8d", 0.1222, 0.0897, 0.5388]], "relaxed_in": "r²SCAN", "starting_structure": "a calculated one from the Materials Project"}, "ground_state": {"method": "r²SCAN", "program": "dft", "energy_above_hull_meV_per_atom": 0, "magnetic_order": "none"}, "notes_on_the_results": {"notes": ["The plasma frequency is 1.36 eV along a, 0.76 along b and 0.73 along c, with a root mean square of 0.99. On their own k-mesh, these sums have 0.19 states per eV and atom at the Fermi level.", "The resistivity times λ is 51.3 × 10⁻¹⁶ Ω m² along a, 139 along b and 143 along c, with a harmonic mean of 89.0.", "In this method it has few carriers, whose number rests on a slight overlap of the bands, so these figures are only rough."]}, "run_times": {"this_property": ["r²SCAN single point with band energies, 12 runs (16 atoms, 240 k-points): from 20 s (bands at 75 k-points) to 66 s (bands at 1,012 k-points) on 16 vCPUs (AMD EPYC), summing to 8.7 min.", "BoltzTraP2, band interpolation and Boltzmann transport, 5 runs (16 atoms): from 3 s (13 bands, 75 irreducible k-points) to 49 s (14 bands, 3,036 irreducible k-points) on 4 vCPUs (AMD EPYC), summing to 72 s.", "Together these used 2.4 vCPU-hours."]}}